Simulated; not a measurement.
{"series": "Wet etching by HF, with 4 further water molecules: M(OH)₂ with two M′H₃ groups, one of which leaves", "what_changes": "the elements M and M′", "about": "These values are gathered from the members' own records, and the series may have further members that aren't given here. A pair of members is compared in the methods that have both. The methods disagree on it if two put it in opposite orders, each by more than any stated margin, and it's otherwise too close to tell if one is within that margin. Signs are counted likewise. A percentage is null where the mean size is within the margin. Agreement between methods doesn't show that they're right.", "quantities": [{"quantity": "the free-energy barrier at 25 °C, in kJ/mol, as the largest rise from the separate reactants, their complex or an intermediate", "methods_and_checks": ["Each cluster is a free molecule, whose name gives the bond that breaks after a dash, or as atoms 1 and 2 of its SMILES, and one step's rate isn't a film's etch rate. The functionals' values are def2-TZVPD single points by PySCF 2.15.1, in SMD water unless another continuum is named, on B3LYP-D4's structures, which a learned potential proposed, and with B3LYP-D4's vibrations. Any CCSD(T) is Psi4 1.11's DLPNO, with MP2's correction to the basis limit and ωB97M-V's solvation. The separate reactants are the cluster alone, and the etchant with its waters, each at 1 mol/L but for water, which is pure. Every method's barrier is along the path whose top is the lowest found by ωB97M-V, though it may start from a minimum beside that path, and every method's highest free energy is on that same path, which needn't be the lowest by the other methods. These calculations missed their check against measurements. ωB97M-V's barriers are 13 kJ/mol (17%) off on average for molecules in water, and order 49 of 53 clearly different pairs rightly, but its differences are about as far off as the measured ones are large. Against films' etch rates it's 27 kJ/mol (30%) off for Si, Ge and their compounds, and 44 (54%) too low for metals' oxides. It orders only 24 of 35 clear pairs of films rightly, and wrongly makes nitride faster than silica in dilute HF, and Ge slower than Si in H₂O₂."], "members": [{"member": "Si(SiH₃)(OH)₂–SiH₃", "note": "Associative.", "ωB97M-V": 68.2, "PBE0-D3(BJ)": 72.6, "r²SCAN-D4": 66.5, "LC-ωPBE-D3(BJ)": 90.0, "CCSD(T)": 80.8, "ωB97M-V in C-PCM": 78.9}, {"member": "Si(GeH₃)(OH)₂–GeH₃", "note": "Associative.", "ωB97M-V": 52.8, "PBE0-D3(BJ)": 54.7, "r²SCAN-D4": 44.7, "LC-ωPBE-D3(BJ)": 69.1, "ωB97M-V in C-PCM": 62.4}, {"member": "Ge(SiH₃)(OH)₂–SiH₃", "note": "Direct.", "ωB97M-V": 147.1, "PBE0-D3(BJ)": 144.9, "r²SCAN-D4": 139.5, "LC-ωPBE-D3(BJ)": 162.8, "ωB97M-V in C-PCM": 155.0}, {"member": "Ge(GeH₃)(OH)₂–GeH₃", "note": "Associative. Its record lists a doubt.", "ωB97M-V": 129.5, "PBE0-D3(BJ)": 129.4, "r²SCAN-D4": 121.4, "LC-ωPBE-D3(BJ)": 150.2, "ωB97M-V in C-PCM": 139.3}], "agreement": {"margin": 4.0, "all methods": {"on_each_member's_sign": {"agree": 4, "disagree": 0}, "on_each_pair's_order": {"agree": 6, "disagree": 0}}, "PBE0-D3(BJ) against ωB97M-V": {"on_each_member's_sign": {"agree": 4, "disagree": 0}, "on_each_pair's_order": {"agree": 6, "disagree": 0}, "mean_difference": 1.0, "mean_absolute_difference_as_percent_of_the_mean_size": 2.2, "mean_absolute_difference_in_changes_between_members_as_percent_of_their_mean_size": 6.3}, "r²SCAN-D4 against ωB97M-V": {"on_each_member's_sign": {"agree": 4, "disagree": 0}, "on_each_pair's_order": {"agree": 6, "disagree": 0}, "mean_difference": -6.37, "mean_absolute_difference_as_percent_of_the_mean_size": 6.4, "mean_absolute_difference_in_changes_between_members_as_percent_of_their_mean_size": 5.7}, "LC-ωPBE-D3(BJ) against ωB97M-V": {"on_each_member's_sign": {"agree": 4, "disagree": 0}, "on_each_pair's_order": {"agree": 6, "disagree": 0}, "mean_difference": 18.6, "mean_absolute_difference_as_percent_of_the_mean_size": 18.7, "mean_absolute_difference_in_changes_between_members_as_percent_of_their_mean_size": 6.6}, "ωB97M-V in C-PCM against ωB97M-V": {"on_each_member's_sign": {"agree": 4, "disagree": 0}, "on_each_pair's_order": {"agree": 6, "disagree": 0}, "mean_difference": 9.5, "mean_absolute_difference_as_percent_of_the_mean_size": 9.6, "mean_absolute_difference_in_changes_between_members_as_percent_of_their_mean_size": 2.5}}}, {"quantity": "the path's highest free energy above the separate reactants at 25 °C, in kJ/mol", "methods_and_checks": ["Each cluster is a free molecule, whose name gives the bond that breaks after a dash, or as atoms 1 and 2 of its SMILES, and one step's rate isn't a film's etch rate. The functionals' values are def2-TZVPD single points by PySCF 2.15.1, in SMD water unless another continuum is named, on B3LYP-D4's structures, which a learned potential proposed, and with B3LYP-D4's vibrations. Any CCSD(T) is Psi4 1.11's DLPNO, with MP2's correction to the basis limit and ωB97M-V's solvation. The separate reactants are the cluster alone, and the etchant with its waters, each at 1 mol/L but for water, which is pure. Every method's barrier is along the path whose top is the lowest found by ωB97M-V, though it may start from a minimum beside that path, and every method's highest free energy is on that same path, which needn't be the lowest by the other methods. These calculations missed their check against measurements. ωB97M-V's barriers are 13 kJ/mol (17%) off on average for molecules in water, and order 49 of 53 clearly different pairs rightly, but its differences are about as far off as the measured ones are large. Against films' etch rates it's 27 kJ/mol (30%) off for Si, Ge and their compounds, and 44 (54%) too low for metals' oxides. It orders only 24 of 35 clear pairs of films rightly, and wrongly makes nitride faster than silica in dilute HF, and Ge slower than Si in H₂O₂."], "members": [{"member": "Si(SiH₃)(OH)₂–SiH₃", "ωB97M-V": 68.2, "PBE0-D3(BJ)": 72.6, "r²SCAN-D4": 66.5, "LC-ωPBE-D3(BJ)": 90.0, "CCSD(T)": 80.8, "ωB97M-V in C-PCM": 78.9}, {"member": "Si(GeH₃)(OH)₂–GeH₃", "ωB97M-V": 52.8, "PBE0-D3(BJ)": 54.7, "r²SCAN-D4": 44.7, "LC-ωPBE-D3(BJ)": 69.1, "ωB97M-V in C-PCM": 62.4}, {"member": "Ge(SiH₃)(OH)₂–SiH₃", "ωB97M-V": 147.1, "PBE0-D3(BJ)": 144.9, "r²SCAN-D4": 139.5, "LC-ωPBE-D3(BJ)": 162.8, "ωB97M-V in C-PCM": 155.0}, {"member": "Ge(GeH₃)(OH)₂–GeH₃", "ωB97M-V": 129.5, "PBE0-D3(BJ)": 129.4, "r²SCAN-D4": 121.4, "LC-ωPBE-D3(BJ)": 150.2, "ωB97M-V in C-PCM": 139.3}], "agreement": {"margin": 4.0, "all methods": {"on_each_member's_sign": {"agree": 4, "disagree": 0}, "on_each_pair's_order": {"agree": 6, "disagree": 0}}, "PBE0-D3(BJ) against ωB97M-V": {"on_each_member's_sign": {"agree": 4, "disagree": 0}, "on_each_pair's_order": {"agree": 6, "disagree": 0}, "mean_difference": 1.0, "mean_absolute_difference_as_percent_of_the_mean_size": 2.2, "mean_absolute_difference_in_changes_between_members_as_percent_of_their_mean_size": 6.3}, "r²SCAN-D4 against ωB97M-V": {"on_each_member's_sign": {"agree": 4, "disagree": 0}, "on_each_pair's_order": {"agree": 6, "disagree": 0}, "mean_difference": -6.37, "mean_absolute_difference_as_percent_of_the_mean_size": 6.4, "mean_absolute_difference_in_changes_between_members_as_percent_of_their_mean_size": 5.7}, "LC-ωPBE-D3(BJ) against ωB97M-V": {"on_each_member's_sign": {"agree": 4, "disagree": 0}, "on_each_pair's_order": {"agree": 6, "disagree": 0}, "mean_difference": 18.6, "mean_absolute_difference_as_percent_of_the_mean_size": 18.7, "mean_absolute_difference_in_changes_between_members_as_percent_of_their_mean_size": 6.6}, "ωB97M-V in C-PCM against ωB97M-V": {"on_each_member's_sign": {"agree": 4, "disagree": 0}, "on_each_pair's_order": {"agree": 6, "disagree": 0}, "mean_difference": 9.5, "mean_absolute_difference_as_percent_of_the_mean_size": 9.6, "mean_absolute_difference_in_changes_between_members_as_percent_of_their_mean_size": 2.5}}}, {"quantity": "the free energy of the whole reaction with the neutral reagent, between separate molecules with no explicit water at 25 °C, in kJ/mol", "methods_and_checks": ["Each cluster is a free molecule, whose name gives the bond that breaks after a dash, or as atoms 1 and 2 of its SMILES, and one step's rate isn't a film's etch rate. The functionals' values are def2-TZVPD single points by PySCF 2.15.1, in SMD water unless another continuum is named, on B3LYP-D4's structures, which a learned potential proposed, and with B3LYP-D4's vibrations. Any CCSD(T) is Psi4 1.11's DLPNO, with MP2's correction to the basis limit and ωB97M-V's solvation. The separate reactants are the cluster alone, and the etchant with its waters, each at 1 mol/L but for water, which is pure.", "Against eight measured equilibria, ωB97M-V's net reactions are 28 kJ/mol (109%) too favourable for the four in which HF replaces a borate's OH, and 6 (47%) off on average for the rest.", "Against the NBS tables (Wagman et al., J. Phys. Chem. Ref. Data 11, Suppl. 2, 1982), ωB97M-V in SMD hydrates a lone HF 14 kJ/mol (43%) too weakly, and a water 4 kJ/mol (16%) too strongly, which by itself makes the side with HF too high."], "members": [{"member": "Si(SiH₃)(OH)₂–SiH₃", "ωB97M-V": -163.4, "PBE0-D3(BJ)": -140.1, "r²SCAN-D4": -158.7, "LC-ωPBE-D3(BJ)": -147.7, "CCSD(T)": -158.3, "ωB97M-V in C-PCM": -165.0}, {"member": "Si(GeH₃)(OH)₂–GeH₃", "ωB97M-V": -146.1, "PBE0-D3(BJ)": -128.3, "r²SCAN-D4": -145.7, "LC-ωPBE-D3(BJ)": -135.7, "CCSD(T)": -141.7, "ωB97M-V in C-PCM": -146.4}, {"member": "Ge(SiH₃)(OH)₂–SiH₃", "ωB97M-V": -73.9, "PBE0-D3(BJ)": -56.6, "r²SCAN-D4": -72.8, "LC-ωPBE-D3(BJ)": -64.5, "CCSD(T)": -65.0, "ωB97M-V in C-PCM": -73.4}, {"member": "Ge(GeH₃)(OH)₂–GeH₃", "ωB97M-V": -57.6, "PBE0-D3(BJ)": -43.6, "r²SCAN-D4": -58.6, "LC-ωPBE-D3(BJ)": -52.6, "CCSD(T)": -48.6, "ωB97M-V in C-PCM": -55.9}], "agreement": {"margin": 4.0, "all methods": {"on_each_member's_sign": {"agree": 4, "disagree": 0}, "on_each_pair's_order": {"agree": 6, "disagree": 0}}, "PBE0-D3(BJ) against ωB97M-V": {"on_each_member's_sign": {"agree": 4, "disagree": 0}, "on_each_pair's_order": {"agree": 6, "disagree": 0}, "mean_difference": 18.1, "mean_absolute_difference_as_percent_of_the_mean_size": 16.4, "mean_absolute_difference_in_changes_between_members_as_percent_of_their_mean_size": 7.3}, "r²SCAN-D4 against ωB97M-V": {"on_each_member's_sign": {"agree": 4, "disagree": 0}, "on_each_pair's_order": {"agree": 6, "disagree": 0}, "mean_difference": 1.3, "mean_absolute_difference_as_percent_of_the_mean_size": 1.6, "mean_absolute_difference_in_changes_between_members_as_percent_of_their_mean_size": 4.6}, "LC-ωPBE-D3(BJ) against ωB97M-V": {"on_each_member's_sign": {"agree": 4, "disagree": 0}, "on_each_pair's_order": {"agree": 6, "disagree": 0}, "mean_difference": 10.1, "mean_absolute_difference_as_percent_of_the_mean_size": 9.2, "mean_absolute_difference_in_changes_between_members_as_percent_of_their_mean_size": 8.5}, "CCSD(T) against ωB97M-V": {"on_each_member's_sign": {"agree": 4, "disagree": 0}, "on_each_pair's_order": {"agree": 6, "disagree": 0}, "mean_difference": 6.85, "mean_absolute_difference_as_percent_of_the_mean_size": 6.2, "mean_absolute_difference_in_changes_between_members_as_percent_of_their_mean_size": 4.5}, "ωB97M-V in C-PCM against ωB97M-V": {"on_each_member's_sign": {"agree": 4, "disagree": 0}, "on_each_pair's_order": {"agree": 6, "disagree": 0}, "mean_difference": 0.075, "mean_absolute_difference_as_percent_of_the_mean_size": 0.9, "mean_absolute_difference_in_changes_between_members_as_percent_of_their_mean_size": 2.7}}}]}